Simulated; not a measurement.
{"property": "capture of carriers at a defect's level", "host": "diamond", "formula": "C", "space_group": "Fd-3m", "defect": "Be on a site of C next to an interstitial H", "symbol": "Be_C–H_i", "level": "(0/-1)", "series": ["Capture at the levels of Be_C–H_i in diamond", "Capture at the (0/-1) level of Be_C in diamond, alone and with a neighbouring defect", "Capture at the (0/-1) level of H_i in diamond, alone and with a neighbouring defect"], "method": "Every value is calculated by DFT, and not measured, in our plane-wave PAW DFT code. Each is under its method's name: the screened hybrid HSE06; DD-r²SCAN, which is r²SCAN with a share of 1/ε∞ = 0.173 of unscreened exact exchange; the middle-range hybrid HISS; or plain r²SCAN, whose gap is too narrow. The cell has 216 sites, on r²SCAN's lattice, with a shifted 2×2×2 k-mesh and smooth cutoffs centred on 480 eV (HSE06 and HISS) and 510 eV (DD-r²SCAN and r²SCAN). Each charge's start came from a search of many sites, shapes and spins in r²SCAN and HSE06, on an earlier build. HSE06 relaxed those starts. To find two states that a downhill path joins, one charge's structure is then given the other charge and relaxed. Each method relaxed both states at those spins, and followed each along the line through the minima, with closed shells kept unpolarised. Lower electronic states were searched for at both minima's structures, and not at the other points. The points take a looser SCF tolerance than the default, which moved a test's energy by under 0.2 meV. Where the carrier leaves its orbital on the defect, the difference of the two curves is extended as a straight line. Levels have Kumagai and Oba's correction (Phys. Rev. B 89, 195205), and count from that method's own band edges. Cross-sections follow Alkauskas, Yan and Van de Walle (Phys. Rev. B 90, 075202), on each method's anharmonic curves. All take HSE06's electron–phonon coupling with the bands within 26 meV of the edge, uncorrected for the cell's charge, and a point charge's Sommerfeld factor at HSE06's harmonic mean mass. That analysis is by our own code. There is no spin–orbit coupling, dispersion term, vibrational entropy or narrowing of the gap by vibrations.", "lab_check": {"result": "This kind missed most of the marks that were set before it was compared with measurements. Only its levels passed. The figures are HSE06's, mostly for Si, Ge and GaN, and no gate oxide or silicon nitride was checked.", "levels": "Passed in HSE06 and DD-r²SCAN, and missed in the other two. 55 of 57 were found, and missed by 0.13 eV on average (10% of the gap), and by up to 0.67. DD-r²SCAN's missed by 0.13, HISS's by 0.18 and r²SCAN's by 0.28. Differences within a host missed by 0.14 eV, which is 90% of their mean size, though those over 0.2 eV had the right sign in 93% of pairs. The only three in oxides (Ga₂O₃ and ZnO) were all about 0.4 eV too shallow (34 to 71% of their depth). HSE06's gaps of GaN and AlN are 8% too narrow, and the other hybrids' 5 to 16% too wide. Oxides' gaps may be further off.", "relaxation_energies": "Missed. 20 were too large by 0.17 eV on average (53% of the measured mean), as an offset and not a factor, and the other hybrids' were larger still. In GaN about 0.07 eV of that comes from how the measured ones are defined. Changes within a host were good to 28%, and those over 0.1 eV had the right sign in 96% of pairs. Ten phonon energies were 37% too low, largely as they leave out the ions beyond the cell.", "light": "Missed. All 16 energies were too low, by 0.45 eV on average (17%; DD-r²SCAN's missed by 12% and HISS's by 11%) and by up to 1.3 in ZnO, though changes over 0.2 eV within a host all had the right sign. Ten widths in GaN were within 11% on average, but their order was unreliable.", "cross_sections": "Missed badly. 30 of 44 got a value. The 16 that release under three times their relaxation energy were off by a median factor of 10, and by up to 10⁵. The other 14 were off by a median factor of about 6,000, and by up to 10¹⁰ or more, nearly all too low, as were all 7 at attractive centres.", "barriers": "Missed. The cross-sections' own had a value for only 11, which missed by 0.02 eV on average, or as much as their size. Of the 16 classical barriers on the curves, 8 were under 0.1 eV, and the rest were 0.12 to 2.3 eV. So a high barrier or a small cross-section here doesn't show that the real capture is slow."}, "known_error": "A random sample, of 69 levels of 25 defects, was repeated in HSE06 in a cell about twice as large, at one k-point. In gaps over 2 eV the levels moved by 0.3% of the gap on average, the relaxation energies by 1.5% of their mean and the barriers by 5% of theirs. In narrower gaps those were 1.3%, 7% and 27%, the last mostly in a few cases. Cross-sections typically moved under twofold, but at worst by over 10⁵ (in Ge). By the later, fuller set of those repeats, about one in nine distances between the minima, and one in seven Huang–Rhys factors, moved by 10% or more. Searching 26 crossings in all coordinates changed their barriers by about 20% of their mean, and lowered 5 by over 0.1 eV. In a small cell, VASP's HSE06 repeated 172 sums of the two relaxation energies to 0.3% of their mean in the wider gaps, and to 0.5% in the narrower. In one more it ended in another electronic state, and was 55% higher. A barrier that rests on an extended curve is rough. Searching 61 defects again, with three times the random moves, found a lower state at 7 of their 183 stable charges (4%).", "definitions": "Q is the mass-weighted distance along the straight line from the higher charge's minimum (x = 0) to the lower's (x = 1). A charge's relaxation energy is its energy at the other's structure above its own minimum. Its phonon energy is from the cell's curvature along Q about that minimum, and its Huang–Rhys factor counts the phonons in its relaxation. A barrier on the curves is the least classical energy at which the two states meet, with the carrier at its band's edge. Tunnelling or a crossing off the line can make a real activation energy far lower, and a repulsive centre's field adds to it. Marcus's is (released − λ)²/4λ, for the mean relaxation energy λ, where the two are within twofold. A capture is inverted if it releases more than the final charge's relaxation energy. Light's energies are vertical ones, between the level and that band's edge. They're given where they lie in the gap and both charges keep the carrier on the defect, and don't show that it glows. A width is at half height, for a Gaussian. It takes one vibration along the line for all those in the cell, and so is narrower than they would give wherever soft and stiff ones both take part. A cross-section is for direct capture by many phonons alone, into one final structure, and is the coefficient over √(3kT/m), with the density-of-states mass. It leaves out capture through excited or hydrogen-like states, other vibrations, Auger capture and light, so a real one can be far larger. The carrier is taken to be in its band, though many oxides trap holes by themselves. A host's atom between the sites, with an empty site beside it, has sometimes just swung aside by about 1 Å, with its bonds whole. A small v is a vacancy.", "notes_with_values_in_HSE06_unless_they_name_another_method": ["Some of these results are doubtful; see the notes after them."], "band_gap_eV": {"HSE06": 5.3, "DD-r²SCAN": 5.59, "HISS": 6.02, "r²SCAN": 4.36}, "level_above_valence_band_eV": {"HSE06": 0.78, "DD-r²SCAN": 0.92, "HISS": 1.04, "r²SCAN": 0.45}, "distance_between_the_minima_u½Å": {"HSE06": 0.46, "DD-r²SCAN": 0.47, "HISS": 0.51, "r²SCAN": 0.38}, "longest_move_of_an_atom_Å": {"HSE06": 0.11, "DD-r²SCAN": 0.11, "HISS": 0.12, "r²SCAN": 0.08}, "states": [{"charge": 0, "net_spin_μB": 1, "structure_in_HSE06": "One H lies between the sites, with 1 C at 1.09 Å and 1 Be at 1.25 Å. One Be lies on a 4-fold site of C, with 1 H at 1.25 Å and 4 C at 1.58 to 1.87 Å. Those two atoms are 1.25 Å apart.", "relaxation_energy_eV": {"HSE06": 0.25, "DD-r²SCAN": 0.28, "HISS": 0.36, "r²SCAN": 0.08}, "phonon_energy_meV": {"HSE06": 99, "DD-r²SCAN": 99, "HISS": 100, "r²SCAN": 87}, "Huang_Rhys_factor": {"HSE06": 2.5, "DD-r²SCAN": 2.8, "HISS": 3.6, "r²SCAN": 0.9}}, {"charge": -1, "net_spin_μB": 0, "structure_in_HSE06": "One H lies between the sites, with 1 C at 1.12 Å and 1 Be at 1.22 Å. One Be lies on a 4-fold site of C, with 1 H at 1.22 Å and 4 C at 1.59 to 1.88 Å. Those two atoms are 1.22 Å apart.", "relaxation_energy_eV": {"HSE06": 0.35, "DD-r²SCAN": 0.37, "HISS": 0.46, "r²SCAN": 0.24}, "phonon_energy_meV": {"HSE06": 125, "DD-r²SCAN": 127, "HISS": 131, "r²SCAN": 121}, "Huang_Rhys_factor": {"HSE06": 2.8, "DD-r²SCAN": 2.9, "HISS": 3.5, "r²SCAN": 2.0}}], "electron_capture": {"reaction": "Be_C–H_i(0) + e⁻ → Be_C–H_i(-1)", "centre": "neutral", "energy_released_eV": {"HSE06": 4.51, "DD-r²SCAN": 4.67, "HISS": 4.98, "r²SCAN": 3.9}, "barrier_on_the_curves_eV": {"HSE06": "over 2.5", "DD-r²SCAN": "over 2.5", "HISS": "over 2.5", "r²SCAN": "over 2.5"}, "Marcus's_barrier_eV": {"HSE06": "over 2.5", "DD-r²SCAN": "over 2.5", "HISS": "over 2.5"}, "emitted_light_eV": {"HSE06": 4.16, "DD-r²SCAN": 4.3, "HISS": 4.53, "r²SCAN": 3.67}, "its_width_at_0_K_eV": {"HSE06": 0.49, "DD-r²SCAN": 0.51, "HISS": 0.56, "r²SCAN": 0.44}, "absorbed_light_that_frees_the_carrier_eV": {"HSE06": 4.76, "DD-r²SCAN": 4.95, "HISS": 5.34, "r²SCAN": 3.98}, "doubts_on_the_cross_section": "In HSE06 the capture releases over three times its relaxation energy, where one vibration gives far too little, and other routes usually take over.", "direct_multiphonon_cross_section_at_300_K_cm²": {"HSE06": "under 1e-24", "DD-r²SCAN": "under 1e-24", "HISS": "under 1e-24", "r²SCAN": "under 1e-24"}, "in_HSE06": {"coupling_eV_per_u½Å": 0.041, "coupling_taken_at": "Be_C–H_i(0)", "Sommerfeld_factor_at_300_K": 1.0}}, "hole_capture": {"reaction": "Be_C–H_i(-1) + h⁺ → Be_C–H_i(0)", "centre": "attractive", "energy_released_eV": {"HSE06": 0.78, "DD-r²SCAN": 0.92, "HISS": 1.04, "r²SCAN": 0.45}, "barrier_rests_on_an_extended_curve_in": "HSE06, DD-r²SCAN, HISS and r²SCAN", "Marcus's_barrier_eV": {"HSE06": 0.2, "DD-r²SCAN": 0.27, "HISS": 0.24}, "emitted_light_eV": {"HSE06": 0.54, "DD-r²SCAN": 0.64, "HISS": 0.68, "r²SCAN": 0.38}, "its_width_at_0_K_eV": {"DD-r²SCAN": 0.38, "HISS": 0.44}, "absorbed_light_that_frees_the_carrier_eV": {"HSE06": 1.14, "DD-r²SCAN": 1.29, "HISS": 1.49, "r²SCAN": 0.69}, "doubts_on_the_cross_section": "In HSE06 the capture releases over three times its relaxation energy, where one vibration gives far too little, and other routes usually take over. A value over 7.0e-14 cm² passes what s-wave scattering allows at 300 K, so it only shows that the capture is very fast.", "direct_multiphonon_cross_section_at_300_K_cm²": {"HSE06": 7.1e-14, "DD-r²SCAN": 2.1e-14, "HISS": 2.8e-14}, "its_range_among_the_hybrids_in_decades": 0.5, "in_HSE06": {"coupling_eV_per_u½Å": 0.32, "coupling_taken_at": "Be_C–H_i(0)", "Sommerfeld_factor_at_300_K": 16.0, "coefficient_at_300_K_cm³_per_s": 1.1e-06, "cross_section_cm²": {"150 K": 1.4e-13, "450 K": 5.1e-14}, "its_activation_energy_near_300_K_eV": -0.02}}, "agreement_between_methods": {"the_level_lies": {"in the gap's lower half": "HSE06, DD-r²SCAN, HISS and r²SCAN"}, "the_lower_barrier_on_the_curves_is": {"the hole's": "HSE06, DD-r²SCAN, HISS and r²SCAN"}, "the_electron's_capture_is": {"inverted": "HSE06, DD-r²SCAN, HISS and r²SCAN"}, "the_hole's_capture_is": {"inverted": "HSE06, DD-r²SCAN, HISS and r²SCAN"}, "range_of_λ_among_the_hybrids_as_percent_of_its_mean": 31}, "atoms_in_HSE06": {"orbital_that_takes_the_carrier": "By Löwdin's projections at x = 0.5 and one k-point, which can make like atoms differ, it has 33% on C4 (mostly p) and 6% on C1 (mostly p), and 11% on the half of the atoms that is furthest from the defect.", "bonds_and_near_distances_that_change_most_Å_from_0_to_-1": ["C4–Be1 1.828 → 1.679", "H1–Be1 1.248 → 1.222", "C8–C11 1.555 → 1.530", "C7–C10 1.555 → 1.530", "C1–H1 1.092 → 1.116", "C9–C12 1.557 → 1.534"], "columns": "atom | place at x = 0, in Å from the defect's middle | move to x = 1, in Å | moments at x = 0 and 1, in μB", "nearest_atoms": ["Be1 | 0.10 -0.61 0.10 | 0.07 0.05 0.07 | 0.06 0.00", "H1 | -0.10 0.61 -0.10 | 0.02 0.00 0.02 | 0.02 0.00", "C1 | -0.87 0.66 -0.87 | 0.01 -0.03 0.01 | 0.05 0.00", "C2 | 1.09 -1.34 -0.88 | -0.03 -0.01 0.00 | 0.04 0.00", "C3 | -0.88 -1.34 1.09 | 0.00 -0.01 -0.03 | 0.04 0.00", "C4 | 1.08 0.59 1.08 | -0.03 -0.02 -0.03 | 0.29 0.00", "C5 | 0.08 1.45 -1.74 | 0.00 -0.01 0.01 | 0.00 0.00", "C6 | -1.74 1.45 0.08 | 0.01 -0.01 0.00 | 0.00 0.00", "C7 | 1.88 1.40 0.09 | 0.01 0.01 0.02 | 0.03 0.00", "C8 | 0.09 1.40 1.88 | 0.02 0.01 0.01 | 0.03 0.00", "C9 | 1.88 -0.39 1.88 | 0.01 0.02 0.01 | 0.03 0.00", "C10 | 2.78 2.30 0.99 | 0.00 0.00 -0.01 | 0.03 0.00", "C11 | 0.99 2.30 2.78 | -0.01 0.00 0.00 | 0.03 0.00", "C12 | 2.78 0.51 2.78 | 0.00 0.00 0.00 | 0.03 0.00"]}, "curves_in_HSE06": {"columns": "x | Q in u½Å | the cell's energy in eV above its own minimum, of Be_C–H_i(0) | of Be_C–H_i(-1). Brackets mark a point that the curve leaves out, as one charge's electrons are changing their state there or before it, and a dash one that wasn't obtained.", "points": ["-3.71 | -1.71 | 2.583 | 5.277", "-2.61 | -1.21 | 1.372 | 3.448", "-1.62 | -0.75 | 0.572 | 2.018", "-0.74 | -0.34 | 0.127 | 0.977", "0.00 | 0.00 | 0.000 | 0.352", "0.25 | 0.12 | 0.016 | 0.204", "0.50 | 0.23 | 0.065 | 0.093", "0.75 | 0.35 | 0.149 | 0.024", "1.00 | 0.46 | (0.245) | 0.000", "1.61 | 0.74 | (0.314) | 0.158", "2.17 | 1.00 | (0.681) | 0.628", "2.70 | 1.24 | (1.372) | 1.429", "3.22 | 1.48 | (2.456) | 2.635"]}, "host_crystal": {"primitive_cell_Å": ["0.0000 1.7799 -1.7799", "-1.7799 -1.7799 0.0000", "0.0000 1.7799 1.7799"], "supercell_matrix": [[-3, 0, 3], [-3, 0, -3], [-3, -6, -3]], "nearest_image_Å": 10.7, "means_over_directions_in_r²SCAN": {"optical_permittivity": 5.78, "static_permittivity": 5.78}, "masses_of_one_band_and_valley_in_HSE06": {"electron": {"density_of_states": 0.48, "harmonic_mean": 0.37}, "hole": {"density_of_states": 0.61, "harmonic_mean": 0.33}}}, "notes_on_the_results": {"notes_with_values_in_HSE06_unless_they_name_another_method": ["In HSE06 and r²SCAN the carrier changes its orbital on the defect between the minima. The curves keep to one orbital, so barriers beyond that change are less sure."]}, "run_times": ["HSE06 relaxation and search for lower electronic states in our DFT code, 3 runs (217 atoms): 29 to 37 s each on one H100.", "HSE06 in our DFT code: both charges' relaxations, the points of both curves, and the searches for lower electronic states (217 atoms): 276 s on one H100.", "HSE06 relaxation of the perfect supercell, and band edges in the primitive cell, in our DFT code (216 atoms): 11 s on one H200.", "HSE06 electron–phonon couplings with the band edges in our DFT code (217 atoms): 102 s on one H100.", "DD-r²SCAN in our DFT code: both charges' relaxations, the points of both curves, and the searches for lower electronic states (217 atoms): 289 s on one H100.", "DD-r²SCAN relaxation of the perfect supercell, and band edges in the primitive cell, in our DFT code (216 atoms): 16 s on one H200.", "HISS in our DFT code: both charges' relaxations, the points of both curves, and the searches for lower electronic states (217 atoms): 410 s on one H100.", "HISS relaxation of the perfect supercell, and band edges in the primitive cell, in our DFT code (216 atoms): 32 s on one H200.", "r²SCAN in our DFT code: both charges' relaxations, the points of both curves, and the searches for lower electronic states (217 atoms): 1,285 s on 32 vCPUs (AMD EPYC 9755).", "r²SCAN relaxation of the perfect supercell, and band edges in the primitive cell, in our DFT code (216 atoms): 22 s on 32 vCPUs (AMD EPYC)."]}